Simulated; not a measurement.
{"material": "AgMg(110) on MoSi₂(001) (molybdenum disilicide structure)", "family": "metal films on silicides and a germanide", "design": {"metal": "AgMg(110)", "substrate": "MoSi2(001)"}, "interface": "AgMg(110) on MoSi₂(001) (molybdenum disilicide structure)", "metal_structure": "caesium chloride", "model": "A clean film on a clean face, at 0 K. It is strained to a common cell with at least six of its atoms to a layer, and never to a smaller one or a multiple of that, even where the two lattices match, so it usually meets the face at many different sites. The work of adhesion is the work to part them, or twice the metal's surface energy if that is less. The contact angle follows from it by the Young–Dupré equation.", "method": "r²SCAN+rVV10 with PAW at 450 eV, in the DFT code. The learned potential PET-MAD searched for the face's reconstruction and the film's placing, and DFT relaxed the lowest that it found, with the ceramic's lower half held and the film's outer layers rigid. There is no dipole correction. Each material's crystal and surface energy, and an insulator's band edges, were calculated once beforehand, and aren't among this design's timed runs.", "check_against_measurements": {"summary": "No measurement of wetting was found for these crystals, so the values are unchecked. On insulating oxides and halides, the same method's changes were 0.73 J/m² off, against 0.84 for predicting none.", "properties": {}}, "warnings": ["The film is perfectly ordered, and none of its elements is let gather at a face. Its contact angle is only formal."], "work_of_adhesion_J_per_m2": 2.16, "work_to_part_J_per_m2": 2.16, "work_to_part_before_sides_relax_J_per_m2": 2.26, "work_to_part_by_PET_MAD_J_per_m2": 1.6, "given_back_as_sides_relax_J_per_m2": {"film": 0.06, "ceramic": 0.05}, "contact_angle_degrees": 12, "metal_surface_energy_J_per_m2": 1.09, "ceramic_surface_energy_mean_of_both_faces_J_per_m2": 2.74, "first_layer_above_highest_ceramic_atom_angstrom": 2.15, "first_layer_to_nearest_ceramic_atom": {"Ag–Si": {"least_angstrom": 2.54, "mean_angstrom": 2.59, "film_atoms": 4, "film_atoms_near_the_least": 4, "near_means_within_angstrom": 0.35}, "Ag–Mo": {"least_angstrom": 3.5, "mean_angstrom": 3.67, "film_atoms": 4, "film_atoms_near_the_least": 4, "near_means_within_angstrom": 0.35}, "Mg–Si": {"least_angstrom": 2.61, "mean_angstrom": 2.62, "film_atoms": 4, "film_atoms_near_the_least": 4, "near_means_within_angstrom": 0.35}, "Mg–Mo": {"least_angstrom": 3.53, "mean_angstrom": 3.57, "film_atoms": 4, "film_atoms_near_the_least": 4, "near_means_within_angstrom": 0.35}}, "in_the_top_angstrom_of_a_cell_of_the_bare_face": "1 Si", "area_angstrom2": 61.3, "film_principal_strains": [0.0313, -0.0276], "angle_as_laid_between_film_shortest_in_plane_bond_and_face_shortest_repeat_degrees": 8.1, "k_mesh": [6, 2, 1], "crystals": ["MoSi₂ is indexed in I4/mmm, with a = 3.197 Å, c = 7.811 Å, as DFT relaxed it. It started from the Crystallography Open Database's entry 1010282, which PET-MAD relaxed first.", "AgMg is indexed in Pm-3m, with a = 3.288 Å, as DFT relaxed it. It started from the Crystallography Open Database's entry 1509456, which PET-MAD relaxed first."], "structure_relaxed_by_PET_MAD": {"cell_angstrom": [[3.197, 3.197, 0.0], [-9.59, 9.59, 0.0], [0.0, 0.0, 30.335]], "elements": ["Si", "Si", "Si", "Si", "Si", "Si", "Mo", "Mo", "Mo", "Mo", "Mo", "Mo", "Si", "Si", "Si", "Si", "Si", "Si", "Si", "Si", "Si", "Si", "Si", "Si", "Mo", "Mo", "Mo", "Mo", "Mo", "Mo", "Si", "Si", "Si", "Si", "Si", "Si", "Si", "Si", "Si", "Si", "Si", "Si", "Mo", "Mo", "Mo", "Mo", "Mo", "Mo", "Si", "Si", "Si", "Si", "Si", "Si", "Mg", "Mg", "Mg", "Mg", "Ag", "Ag", "Ag", "Ag", "Mg", "Mg", "Mg", "Mg", "Ag", "Ag", "Ag", "Ag", "Mg", "Mg", "Mg", "Mg", "Ag", "Ag", "Ag", "Ag", "Mg", "Mg", "Mg", "Mg", "Ag", "Ag", "Ag", "Ag"], "positions_angstrom": [[-4.795, 7.992, 5.5], [-7.992, 7.992, 5.5], [-1.598, 4.795, 5.5], [-4.795, 4.795, 5.5], [1.598, 1.599, 5.5], [-1.598, 1.599, 5.5], [-6.393, 6.394, 6.724], [-6.393, 9.59, 6.724], [-3.197, 3.197, 6.724], [-3.197, 6.394, 6.724], [0.0, 0.0, 6.724], [0.0, 3.197, 6.724], [-4.795, 7.992, 8.0], [-7.992, 7.992, 8.0], [-1.598, 4.795, 8.0], [-4.795, 4.795, 8.0], [1.599, 1.599, 8.0], [-1.598, 1.599, 8.0], [-6.393, 6.394, 9.302], [-6.393, 9.59, 9.302], [-3.196, 3.197, 9.302], [-3.196, 6.394, 9.302], [0.0, 0.0, 9.302], [0.0, 3.197, 9.302], [-4.795, 7.992, 10.603], [-7.992, 7.992, 10.603], [-1.598, 4.795, 10.603], [-4.795, 4.795, 10.603], [1.598, 1.598, 10.603], [-1.598, 1.598, 10.603], [-6.402, 6.387, 11.887], [-6.386, 9.597, 11.885], [-3.204, 3.19, 11.886], [-3.206, 6.385, 11.893], [0.008, 0.009, 11.892], [0.006, 3.205, 11.885], [-4.811, 7.968, 13.196], [-7.977, 8.014, 13.195], [-1.623, 4.78, 13.195], [-4.813, 4.776, 13.202], [-7.975, 11.206, 13.196], [-1.576, 1.612, 13.195], [-6.418, 6.356, 14.458], [-6.373, 9.627, 14.457], [-3.234, 3.172, 14.457], [-3.22, 6.371, 14.499], [-9.57, 9.612, 14.497], [0.034, 3.219, 14.456], [-4.911, 7.949, 15.736], [-7.883, 8.041, 15.743], [-1.642, 4.677, 15.736], [-4.8, 4.786, 15.758], [-7.989, 11.191, 15.748], [-1.55, 1.702, 15.742], [1.092, 3.438, 17.874], [-1.194, 6.093, 17.905], [-3.499, 8.395, 17.907], [-6.155, 10.682, 17.867], [-1.646, 3.171, 17.958], [-3.954, 5.642, 18.046], [-6.411, 7.938, 17.956], [-8.933, 10.258, 17.966], [-0.459, 1.94, 20.238], [-2.838, 4.335, 20.261], [-5.255, 6.752, 20.264], [-7.649, 9.13, 20.234], [-0.049, 4.734, 20.117], [-2.467, 7.124, 20.195], [-4.86, 9.546, 20.116], [-7.233, 11.946, 20.161], [1.138, 3.534, 22.51], [-1.26, 5.932, 22.51], [-3.657, 8.329, 22.51], [-6.055, 10.727, 22.51], [-1.659, 3.134, 22.51], [-4.057, 5.532, 22.51], [-6.454, 7.93, 22.51], [-8.852, 10.327, 22.51], [-0.46, 1.936, 24.835], [-2.858, 4.333, 24.835], [-5.256, 6.731, 24.835], [-7.653, 9.128, 24.835], [-0.061, 4.733, 24.835], [-2.458, 7.13, 24.835], [-4.856, 9.528, 24.835], [-7.254, 11.925, 24.835]]}, "structure_relaxed_by_DFT": {"cell_angstrom": [[3.197, 3.197, 0.0], [-9.59, 9.59, 0.0], [0.0, 0.0, 30.335]], "elements": ["Si", "Si", "Si", "Si", "Si", "Si", "Mo", "Mo", "Mo", "Mo", "Mo", "Mo", "Si", "Si", "Si", "Si", "Si", "Si", "Si", "Si", "Si", "Si", "Si", "Si", "Mo", "Mo", "Mo", "Mo", "Mo", "Mo", "Si", "Si", "Si", "Si", "Si", "Si", "Si", "Si", "Si", "Si", "Si", "Si", "Mo", "Mo", "Mo", "Mo", "Mo", "Mo", "Si", "Si", "Si", "Si", "Si", "Si", "Mg", "Mg", "Mg", "Mg", "Ag", "Ag", "Ag", "Ag", "Mg", "Mg", "Mg", "Mg", "Ag", "Ag", "Ag", "Ag", "Mg", "Mg", "Mg", "Mg", "Ag", "Ag", "Ag", "Ag", "Mg", "Mg", "Mg", "Mg", "Ag", "Ag", "Ag", "Ag"], "positions_angstrom": [[-4.795, 7.992, 5.5], [-7.992, 7.992, 5.5], [-1.598, 4.795, 5.5], [-4.795, 4.795, 5.5], [1.598, 1.599, 5.5], [-1.598, 1.599, 5.5], [-6.393, 6.394, 6.724], [-6.393, 9.59, 6.724], [-3.197, 3.197, 6.724], [-3.197, 6.394, 6.724], [0.0, 0.0, 6.724], [0.0, 3.197, 6.724], [-4.795, 7.992, 8.0], [-7.992, 7.992, 8.0], [-1.598, 4.795, 8.0], [-4.795, 4.795, 8.0], [1.599, 1.599, 8.0], [-1.598, 1.599, 8.0], [-6.393, 6.394, 9.302], [-6.393, 9.59, 9.302], [-3.196, 3.197, 9.302], [-3.196, 6.394, 9.302], [0.0, 0.0, 9.302], [0.0, 3.197, 9.302], [-4.795, 7.992, 10.603], [-7.992, 7.992, 10.603], [-1.598, 4.795, 10.603], [-4.795, 4.795, 10.603], [1.598, 1.598, 10.603], [-1.598, 1.598, 10.603], [-6.402, 6.388, 11.907], [-6.386, 9.594, 11.905], [-3.202, 3.188, 11.907], [-3.202, 6.388, 11.914], [0.004, 0.004, 11.911], [0.004, 3.204, 11.905], [-4.81, 7.964, 13.221], [-7.978, 8.016, 13.219], [-1.626, 4.78, 13.221], [-4.806, 4.784, 13.22], [-7.982, 11.198, 13.214], [-1.574, 1.612, 13.219], [-6.414, 6.362, 14.491], [-6.378, 9.621, 14.486], [-3.228, 3.175, 14.49], [-3.21, 6.38, 14.518], [-9.58, 9.6, 14.515], [0.031, 3.212, 14.486], [-4.918, 7.957, 15.761], [-7.886, 8.036, 15.763], [-1.634, 4.672, 15.762], [-4.785, 4.804, 15.756], [-8.005, 11.175, 15.747], [-1.554, 1.704, 15.763], [1.064, 3.426, 17.859], [-1.172, 6.102, 17.897], [-3.488, 8.418, 17.897], [-6.163, 10.655, 17.86], [-1.653, 3.176, 17.95], [-3.91, 5.678, 17.975], [-6.417, 7.939, 17.949], [-8.967, 10.211, 17.906], [-0.457, 1.936, 20.205], [-2.833, 4.348, 20.231], [-5.242, 6.756, 20.23], [-7.654, 9.133, 20.206], [-0.043, 4.738, 20.128], [-2.456, 7.136, 20.195], [-4.852, 9.545, 20.128], [-7.238, 11.943, 20.159], [1.144, 3.541, 22.484], [-1.254, 5.939, 22.484], [-3.651, 8.336, 22.484], [-6.049, 10.734, 22.484], [-1.653, 3.142, 22.484], [-4.051, 5.539, 22.484], [-6.448, 7.937, 22.484], [-8.846, 10.334, 22.484], [-0.455, 1.943, 24.808], [-2.852, 4.34, 24.808], [-5.25, 6.738, 24.808], [-7.647, 9.135, 24.808], [-0.055, 4.74, 24.808], [-2.453, 7.137, 24.808], [-4.85, 9.535, 24.808], [-7.248, 11.932, 24.808]]}, "run_times": ["search of a film's placings with PET-MAD (86 atoms): 60 s on 16 vCPUs (AMD EPYC).", "r²SCAN+rVV10 relaxation of a slab, 5 runs (32 to 86 atoms): 35 to 242 s each on 16 vCPUs (AMD EPYC, Intel Xeon)."]}